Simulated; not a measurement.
{"formula": "Cd6SnO8", "space_group": "Fm-3m", "property": "relaxed structure and formation energy", "method": {"name": "r²SCAN", "program": "dft", "known_error": "On oxides and halides in our tests, it missed measured formation enthalpies by 0.07 eV per atom and volumes by 1% on average. Its competing phases and elements may have used any of our builds. Put on one zero, their energies agreed within 0.13 meV per atom in nine of ten, but about one magnetic run in fifty ended in another state."}, "notes": ["A learned potential took the relaxation's first steps, and DFT finished it. No distortion of lower symmetry was looked for, except any that an order of spins or orbitals brings, so the crystal may be unstable against one.", "The values with spin–orbit coupling rest on a further run, with no atom moved. All the others leave it out.", "The hull is built from a list of measured and predicted phases of these elements, in the same method. Most of those were relaxed by a learned potential and then loosely by DFT, which in a few left the potential's cell as it was.", "A label such as O1 counts that element's sites, in the structure's order.", "The formation energy is relative to hcp Cd, grey Sn and O₂ molecules.", "Our list of phases has no other structure of this formula, so none was compared.", "The gap of an oxide of Zn, Cd, In or tetravalent Sn in r²SCAN is often half the real one."], "caution": "Some of these results are doubtful; see the notes after them.", "structure": {"cell": {"a": 9.37}, "sites": [["Cd", "24d", 0, 0.25, 0.25], ["Sn", "4a", 0, 0, 0], ["O", "8c", 0.25, 0.25, 0.25], ["O", "24e", 0.2224, 0, 0]], "relaxed_in": "r²SCAN", "before_relaxation": {"source": "a calculated one from the Open Quantum Materials Database", "space_group": "Fm-3m", "cell": {"a": 9.397}, "sites": [["Cd", "24d", 0, 0.25, 0.25], ["Sn", "4a", 0, 0, 0], ["O", "8c", 0.25, 0.25, 0.25], ["O", "24e", 0.2238, 0, 0]]}}, "values": {"formation_energy_eV_per_atom": -1.378, "energy_above_hull_meV_per_atom": 15, "cohesive_energy_eV_per_atom": 3.54, "band_gap_eV": 0.57, "gap_is_direct": true, "least_direct_gap_eV": 0.57, "density_g_per_cm3": 7.44, "volume_Å3_per_atom": 13.71, "magnetic_order": "none", "formation_energy_with_spin_orbit_eV_per_atom": -1.373, "band_gap_with_spin_orbit_eV": 0.55, "least_direct_gap_with_spin_orbit_eV": 0.55, "dimensions_of_bonding": 3, "is_polar": false, "nearest_neighbours_Å": {"Sn–O": 2.08, "Cd–O": 2.34}, "neighbours": {"Cd": "6 O (2 at 2.34 and 4 at 2.36 Å) [CdO₆ octahedron, angles 77 to 103°]", "Sn": "6 O at 2.08 Å [SnO₆ octahedron]", "O1": "6 Cd at 2.34 Å", "O2": "1 Sn at 2.08 Å and 4 Cd at 2.36 Å"}, "shortest_distances_of_other_pairs_Å": {"Cd–Cd": 3.31, "Cd–Sn": 3.31}, "lowest_mixture_of_other_formulas": [{"formula": "CdO", "space_group": "Fm-3m", "share_of_atoms": 0.533, "formation_energy_eV_per_atom": -1.257, "structure_is_from": "the Materials Project"}, {"formula": "Cd2SnO4", "space_group": "Pbam", "share_of_atoms": 0.467, "formation_energy_eV_per_atom": -1.549, "structure_is_from": "the Materials Project"}], "energy_above_that_mixture_meV_per_atom": 15}, "notes_on_the_results": {"notes": ["With a gap as narrow as this crystal's, r²SCAN can put the wrong valley lowest, as it does in Ge.", "Through its 6 O, Cd shares edges with 8 Cd and 2 Sn, and corners with 6 Cd (Cd–O–Cd 167 to 180°). Through its 6 O, Sn shares edges with 12 Cd.", "The relaxed crystal is itself among the listed phases, one from OQMD.", "No moments survive from a start with parallel spins.", "The band gap is direct, at Γ."]}, "run_times": {"relaxation_and_ground_state": ["The learned potential PET-MAD, first guess at the structure, which DFT may not use (15 atoms): 10 s on 4 vCPUs (AMD EPYC).", "r²SCAN single point, 3 runs (15 atoms): from 6 s (4×4×4 k-mesh, spin-polarised) to 8 s (6×6×6 k-mesh) on 4 vCPUs (Intel Xeon 6975P-C), summing to 21 s.", "r²SCAN relaxation (15 atoms, 5×5×5 k-mesh, 5 steps): 16 s on 4 vCPUs (Intel Xeon Platinum 8488C).", "r²SCAN single point with band energies, 2 runs (15 atoms, 5×5×5 k-mesh): 5 s (bands at 2 k-points) and 17 s (bands at 29 k-points) on 4 vCPUs.", "r²SCAN+SOC single point with band energies (15 atoms, 4×4×4 k-mesh, bands at 5 k-points): 25 s on 4 vCPUs (Intel Xeon 6975P-C).", "Together these used 6.3 vCPU-minutes."]}}